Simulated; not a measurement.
{"formula": "V2O5", "space_group": "Pbam", "property": "spin–orbit splittings at the band edges", "method": {"name": "r²SCAN with spin–orbit coupling", "program": "dft", "known_error": "In our tests on 11 semiconductors with no atom heavier than tellurium, r²SCAN's split-off energies were typically 5% under the measured ones (in Carrier and Wei, arXiv:cond-mat/0403409), while its gaps are usually too narrow, and its spin splittings have had only one test against measurement (Sakano et al., arXiv:1205.3005)."}, "notes": ["The bands, and so the gap, were made self-consistent with spin–orbit coupling, with no atom moved.", "The crystal has an inversion, which with time reversal keeps every level twofold, so no band's spins are split.", "Coordinates of k are in the reciprocal axes of the conventional cell.", "The remaining notes are on the crystal's structure and ground state.", "The gap in r²SCAN is typically 20 to 30% too narrow, by our tests."], "caution": "The crystal's structure or ground state is in some doubt; see the notes after the results.", "structure": {"cell": {"a": 4.875, "b": 12.166, "c": 3.222}, "sites": [["V", "4g", 0.1268, 0.1363, 0], ["O", "2a", 0, 0, 0], ["O", "4g", -0.1519, 0.2079, 0], ["O", "4h", 0.2152, 0.6283, 0.5]], "relaxed_in": "r²SCAN", "starting_structure": "a calculated one from the Materials Project"}, "values": {"r²SCAN_gap_without_the_coupling_eV": 1.66, "r²SCAN_gap_with_the_coupling_eV": 1.66, "valence_top_at": "zone-boundary point k = (0, 0, 0.5)", "conduction_bottom_at": "Γ", "valence_spin_splitting_meV": 0, "valence_spin_splitting_coefficient_α_eV_Å": 0, "conduction_spin_splitting_meV": 0, "conduction_spin_splitting_coefficient_α_eV_Å": 0}, "measured": ["Measured on V2O5 (Pmmn): band gap 2.06 eV (powder, diffuse reflectance).", "Measured on V2O5 (Pmmn): band gap 2.1 eV.", "Measured on V2O5 (phase not stated): optical gap 2.2 eV (undoped)."], "ground_state": {"method": "r²SCAN", "program": "dft", "energy_above_hull_meV_per_atom": 62, "magnetic_order": "none"}, "notes_on_the_results": {"notes": ["Without the coupling, neither edge is a threefold level that lies clear of the other bands, so no split-off energy is given.", "The remaining notes are on the crystal's structure and ground state.", "The crystal's relaxation moved far from the starting structure.", "The crystal lies 62 meV per atom above another structure of this formula, one from our own calculations in space group P4/n.", "Another structure of this formula, a measured one (COD 2020756) in space group Pmmn, lies 50 meV per atom below the crystal."]}, "run_times": {"this_property": ["r²SCAN+SOC single point with band energies (14 atoms, 48 k-points, with a search for the band edges over many further k-points): 15 s on 16 vCPUs (AMD EPYC)."]}}